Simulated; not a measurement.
{"series": "N crossing amorphous W–N", "what_changes": "the share of N", "about": "These values are gathered from the members' own records, and the series may have further members that aren't given here. A pair of members is compared in the methods that have both. The methods disagree on it if two put it in opposite orders, each by more than any stated margin, and it's otherwise too close to tell if one is within that margin. Signs are counted likewise. A percentage is null where the mean size is within the margin. Agreement between methods doesn't show that they're right.", "quantities": [{"quantity": "the solution energy at a cell's lowest site, from the element's gas (or diamond, or α-boron), in eV", "methods_and_checks": ["Plane-wave PAW DFT in VASP 6.6.1, as means over periodic cells of 100 to 120 atoms that learned potentials quenched. The learned potential PET-MAD-S 1.6 mapped the guest's sites and hops. r²SCAN chose among them, and relaxed the lowest site and the highest saddle. PBEsol and RPBE are single points on those structures, scaled to their own volumes of the host, and may themselves prefer others. No value includes vibrations, and the search can miss a lower site or chain. Between the cells of one glass, the activation energy of diffusion has a standard deviation of about 15%. The solution energy's is 0.06 eV for H in alloys and 0.2 eV in nitrides and carbides (of a typical 0.4 eV), 0.2 to 0.3 eV for N, O and F (about 10%), 0.3 to 0.4 eV for B, C and Cl (35 to 50%), and 0.2, 0.45 and 0.7 eV for He, S and Ar (about 20%). Br's is 0.7 eV, as large as its typical value. A smaller difference between two hosts may be chance. This sort of case hasn't been checked against measurements. For H in metallic glasses, the same calculation mostly gave barriers that were too high, by 30 to 80%, and too low a D."], "members": [{"member": "amorphous W₄N", "note": "The chain is one on which the added N atom itself travels. Trading places with the host's own N wasn't searched, and may be easier. Its record lists doubts.", "r²SCAN": -1.35, "PBEsol": -1.59, "RPBE": -0.85}, {"member": "amorphous W₂N", "note": "The mean activation energies are over only 2 of the 3 cells. The chain is one on which the added N atom itself travels. Trading places with the host's own N wasn't searched, and may be easier. Its record lists doubts.", "r²SCAN": -1.4, "PBEsol": -1.68, "RPBE": -0.88}, {"member": "amorphous WN", "note": "The mean activation energies are over only 2 of the 3 cells. The chain is one on which the added N atom itself travels. Trading places with the host's own N wasn't searched, and may be easier. Its record lists doubts.", "r²SCAN": -0.59, "PBEsol": -0.74, "RPBE": -0.08}], "agreement": {"margin": 0.05, "all methods": {"on_each_member's_sign": {"agree": 3, "disagree": 0}, "on_each_pair's_order": {"agree": 2, "disagree": 0, "too_close_to_tell": 1}}, "PBEsol against r²SCAN": {"on_each_member's_sign": {"agree": 3, "disagree": 0}, "on_each_pair's_order": {"agree": 2, "disagree": 0, "too_close_to_tell": 1}, "mean_difference": -0.223, "mean_absolute_difference_as_percent_of_the_mean_size": 20.1, "mean_absolute_difference_in_changes_between_members_as_percent_of_their_mean_size": 16.0}, "RPBE against r²SCAN": {"on_each_member's_sign": {"agree": 3, "disagree": 0}, "on_each_pair's_order": {"agree": 2, "disagree": 0, "too_close_to_tell": 1}, "mean_difference": 0.51, "mean_absolute_difference_as_percent_of_the_mean_size": 45.8, "mean_absolute_difference_in_changes_between_members_as_percent_of_their_mean_size": 2.5}}}, {"quantity": "the activation energy of permeation: the highest saddle on the lowest endless chain, from the element's gas (or diamond, or α-boron), in eV", "methods_and_checks": ["Plane-wave PAW DFT in VASP 6.6.1, as means over periodic cells of 100 to 120 atoms that learned potentials quenched. The learned potential PET-MAD-S 1.6 mapped the guest's sites and hops. r²SCAN chose among them, and relaxed the lowest site and the highest saddle. PBEsol and RPBE are single points on those structures, scaled to their own volumes of the host, and may themselves prefer others. No value includes vibrations, and the search can miss a lower site or chain. Between the cells of one glass, the activation energy of diffusion has a standard deviation of about 15%. The solution energy's is 0.06 eV for H in alloys and 0.2 eV in nitrides and carbides (of a typical 0.4 eV), 0.2 to 0.3 eV for N, O and F (about 10%), 0.3 to 0.4 eV for B, C and Cl (35 to 50%), and 0.2, 0.45 and 0.7 eV for He, S and Ar (about 20%). Br's is 0.7 eV, as large as its typical value. A smaller difference between two hosts may be chance. This sort of case hasn't been checked against measurements. For H in metallic glasses, the same calculation mostly gave barriers that were too high, by 30 to 80%, and too low a D."], "members": [{"member": "amorphous W₄N", "note": "The chain is one on which the added N atom itself travels. Trading places with the host's own N wasn't searched, and may be easier. Its record lists doubts.", "PBEsol": 0.52, "RPBE": 1.13}, {"member": "amorphous W₂N", "note": "The mean activation energies are over only 2 of the 3 cells. The chain is one on which the added N atom itself travels. Trading places with the host's own N wasn't searched, and may be easier. Its record lists doubts.", "PBEsol": 0.87, "RPBE": 1.49}, {"member": "amorphous WN", "note": "The mean activation energies are over only 2 of the 3 cells. The chain is one on which the added N atom itself travels. Trading places with the host's own N wasn't searched, and may be easier. Its record lists doubts.", "r²SCAN": 2.19, "PBEsol": 1.7, "RPBE": 2.46}]}, {"quantity": "the activation energy of diffusion: the highest saddle on the lowest endless chain, over the lowest site, in eV", "methods_and_checks": ["Plane-wave PAW DFT in VASP 6.6.1, as means over periodic cells of 100 to 120 atoms that learned potentials quenched. The learned potential PET-MAD-S 1.6 mapped the guest's sites and hops. r²SCAN chose among them, and relaxed the lowest site and the highest saddle. PBEsol and RPBE are single points on those structures, scaled to their own volumes of the host, and may themselves prefer others. No value includes vibrations, and the search can miss a lower site or chain. Between the cells of one glass, the activation energy of diffusion has a standard deviation of about 15%. The solution energy's is 0.06 eV for H in alloys and 0.2 eV in nitrides and carbides (of a typical 0.4 eV), 0.2 to 0.3 eV for N, O and F (about 10%), 0.3 to 0.4 eV for B, C and Cl (35 to 50%), and 0.2, 0.45 and 0.7 eV for He, S and Ar (about 20%). Br's is 0.7 eV, as large as its typical value. A smaller difference between two hosts may be chance. This sort of case hasn't been checked against measurements. For H in metallic glasses, the same calculation mostly gave barriers that were too high, by 30 to 80%, and too low a D."], "members": [{"member": "amorphous W₄N", "note": "The chain is one on which the added N atom itself travels. Trading places with the host's own N wasn't searched, and may be easier. Its record lists doubts.", "r²SCAN": 2.17, "PBEsol": 2.11, "RPBE": 1.98}, {"member": "amorphous W₂N", "note": "The mean activation energies are over only 2 of the 3 cells. The chain is one on which the added N atom itself travels. Trading places with the host's own N wasn't searched, and may be easier. Its record lists doubts.", "r²SCAN": 2.6, "PBEsol": 2.59, "RPBE": 2.4}, {"member": "amorphous WN", "note": "The mean activation energies are over only 2 of the 3 cells. The chain is one on which the added N atom itself travels. Trading places with the host's own N wasn't searched, and may be easier. Its record lists doubts.", "r²SCAN": 2.76, "PBEsol": 2.37, "RPBE": 2.53}], "agreement": {"margin": 0.05, "all methods": {"on_each_member's_sign": {"agree": 3, "disagree": 0}, "on_each_pair's_order": {"agree": 2, "disagree": 1}}, "PBEsol against r²SCAN": {"on_each_member's_sign": {"agree": 3, "disagree": 0}, "on_each_pair's_order": {"agree": 2, "disagree": 1}, "mean_difference": -0.153, "mean_absolute_difference_as_percent_of_the_mean_size": 6.1, "mean_absolute_difference_in_changes_between_members_as_percent_of_their_mean_size": 64.4}, "RPBE against r²SCAN": {"on_each_member's_sign": {"agree": 3, "disagree": 0}, "on_each_pair's_order": {"agree": 3, "disagree": 0}, "mean_difference": -0.207, "mean_absolute_difference_as_percent_of_the_mean_size": 8.2, "mean_absolute_difference_in_changes_between_members_as_percent_of_their_mean_size": 6.8}}}]}